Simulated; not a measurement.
{"formula": "Mn2RuRh9", "space_group": "P4/mmm", "property": "Mössbauer parameters", "of": {"nucleus": "99Ru"}, "method": {"name": "r²SCAN", "program": "dft", "known_error": "In our tests its isomer shifts missed 11 measured ones by 0.06 mm/s on average, of a range of 1.9."}, "notes": ["The parameters are for atoms at rest. Velocities are for the γ ray of 89.4 keV. The coupling is eQVzz, for the excited level's tabulated quadrupole moment Q of +231 mb (Stone, IAEA, INDC(NDS)-0833, 2021).", "The hyperfine field rests on the calculated magnetic order, leaves out its orbital and dipolar parts, which can be as large, and isn't given as a value. In our tests on two oxides, with parallel spins, it was 0.9 and 2.9 times the measured one.", "The isomer shift is against Ru metal, from the density at the nucleus by a straight line that is fitted to the measured shifts of 11 sites. Four of those are complex ions, which we calculated in salts of our own choice. We haven't compared this nucleus's calculated couplings with measured ones.", "The gradients are those of the magnetic state, whose order, uneven filling of the orbitals or slight distortion can give a site a gradient or an asymmetry that the structure's symmetry forbids.", "The remaining notes are on the crystal's structure and ground state.", "r²SCAN can give a metal moments that are too large, or that the real one lacks, and can choose the wrong order."], "caution": "Some of these results are doubtful; see the notes after them.", "values": {"sites": {"Ru": {"isomer_shift_mm_per_s": -0.07, "quadrupole_coupling_mm_per_s": 0.02, "contact_hyperfine_field_T": null}}}, "structure": {"cell": {"a": 3.791, "c": 11.444}, "sites": [["Mn", "2g", 0, 0, 0.3349], ["Ru", "1a", 0, 0, 0], ["Rh", "1c", 0.5, 0.5, 0], ["Rh", "2e", 0, 0.5, 0.5], ["Rh", "2h", 0.5, 0.5, 0.3323], ["Rh", "4i", 0, 0.5, 0.1637]], "relaxed_in": "r²SCAN", "starting_structure": "a calculated one from the Alexandria database"}, "ground_state": {"method": "r²SCAN", "program": "dft", "energy_above_hull_meV_per_atom": 14, "magnetic_order": "antiferromagnetic"}, "notes_on_the_results": {"notes": ["At Ru, a coarser mesh of k-points changes the quadrupole coupling by 0.01 mm/s.", "So its gradient, in 10²¹ V/m², isn't given as a value: Vzz = +0.23 along c and η = 0.", "At Ru the calculation gives a contact hyperfine field of zero.", "By Löwdin's projections, Ru's d orbitals hold 7.17 electrons, and dxy + dx²−y² − (dxz + dyz)/2 − dz² is +0.04, with z along the axis of Vzz. These counts move charge from anions to cations, so they compare only between sites with like neighbours, and to about 0.03 electron. A positive imbalance makes Vzz more positive, but uneven p orbitals, which aren't counted, often outweigh it."]}, "run_times": {"this_property": ["r²SCAN single point with electric field gradients, 2 runs (12 atoms, spin-polarised): 38 s (486 k-points) and 91 s (1,152 k-points) on 16 vCPUs (AMD EPYC).", "r²SCAN single point (12 atoms, 486 k-points, spin-polarised): 64 s on 16 vCPUs (Intel Xeon).", "Together these used 51 vCPU-minutes."]}}